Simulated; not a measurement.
{"material": "Mo₃Ga on AlAs(001)", "family": "metallic compounds on III–V and II–VI semiconductors", "design": {"semiconductor": "AlAs", "face": "(001)", "contact": "Mo3Ga"}, "name": "Mo₃Ga on AlAs(001)", "semiconductor": "AlAs", "semiconductor_face": "(001)", "contact": "Mo3Ga", "contact_structure": "relaxed from COD 4003990", "contact_space_group": "Pm-3n", "spin": "none, so any magnetic order is left out", "terminating_element": null, "segregated_element": null, "method": "Periodic cells of alternating semiconductor and contact, each with two interfaces and its own orientation of the contact, which takes the strain. The learned potential PET-MAD chose each cell's endings and arrangement. Our DFT code then relaxed all but the semiconductor's middle in r²SCAN (PAW, 480 eV). A barrier joins r²SCAN's Fermi level to the bulk's HSE06 band edges through the electrostatic potential in that middle, with spin–orbit coupling in the valence edge. It and the interface energy are means of the cell's two interfaces. The interface energy is against the bulk semiconductor and the strained contact, whose strain energy is the learned potential's, at the chemical potentials given, which are in the middle of any range that is left free, and against the pure element for any added atoms. That with no reservoir has each cell at the potentials that favour it least, of those that the two crystals allow. A relaxation has settled once its forces are under 0.12 eV/Å and the next step promises under 0.03 eV, or once they are under 0.35 eV/Å and two steps have gained under 0.03 eV.", "check_against_measurements": {"summary": "This method failed its comparison with measurements on such contacts. Against 47 published barriers of cleanly laid contacts on III–V crystals, nearly all pure metals and two on an antimony-covered face, it was 0.30 eV off (root mean square), and 0.19 eV too low on average. The difference between two contacts on one crystal was 0.22 eV off, which is worse than the 0.17 eV of predicting none, though the difference between two semiconductors under one metal did beat that. These compounds, the ordered alloys and interface energies are unchecked. So these values are this method's, and aren't known to be a real contact's.", "properties": {}}, "notes": ["with one cell, the barrier is that of the arrangement found, and another search could give a different one", "arsenic's chemical potential is against its layers as r²SCAN relaxed them, which lie much further apart than in grey arsenic", "every interface is clean and at 0 K; the search lets the outer 3 to 4 Å of each crystal mix, which for a reactive metal can take up most or all of the contact, as that may be only 11 Å thick", "the search is short and can miss the lowest arrangement, and the barriers have no image lowering or band bending", "the k-mesh is shifted to leave out the zone's centre, so states at a band's very edge aren't sampled; a negative barrier means that the Fermi level lies in the band, and its size is rough", "VASP supplied the band edges' small steps from the k-mesh to the true extrema, and the spin–orbit shift"], "caution": "Some of these results are doubtful; see the notes after them.", "electron_barrier_eV": 0.8, "hole_barrier_eV": 1.2, "hse06_band_gap_eV": 1.99, "interface_energy_J_per_m2": 1.55, "interface_energy_with_no_reservoir_J_per_m2": 2.05, "values_are": "means over the cells", "cells_without_a_result": 0, "barrier_standard_error_eV": 0.14, "barrier_standard_error_is": "from the 0.14 eV by which such a contact's cells usually scatter", "chemical_potentials_against_the_elements_eV": {"Al": -0.63, "As": -0.63, "Mo": -0.13, "Ga": -0.38}, "cells": [{"contact_face": "(110)", "contact_strains_percent": [-0.5, -6.2], "area_angstrom2": 96.7, "formula": "Al48As54Ga18Mo72", "electron_barrier_eV": 0.8, "hole_barrier_eV": 1.2, "interface_energy_J_per_m2": 1.55, "rough_electron_barriers_at_the_semiconductors_upper_and_lower_faces_from_the_field_in_its_middle_eV": [0.68, 0.91], "k_mesh": [4, 2, 1], "largest_force_eV_per_angstrom": 0.118, "relaxation_settled": true, "thickest_mixed_layer_angstrom": 0.0, "contact_atoms": 90, "contact_atoms_over_3.6_angstrom_from_the_semiconductors": 54, "structure_from_the_learned_potential": {"lattice_angstrom": [[8.028, 0.0, 0.0], [0.0, 12.041, 0.0], [-1.969, 1.967, 37.565]], "species": ["Ga", "Ga", "Ga", "Ga", "Ga", "Ga", "Mo", "Mo", "Mo", "Mo", "Mo", "Mo", "Mo", "Mo", "Mo", "Mo", "Mo", "Mo", "Mo", "Mo", "Mo", "Mo", "Mo", "Mo", "As", "As", "As", "As", "As", "As", "Al", "Al", "Al", "Al", "Al", "Al", "As", "As", "As", "As", "As", "As", "Al", "Al", "Al", "Al", "Al", "Al", "As", "As", "As", "As", "As", "As", "Al", "Al", "Al", "Al", "Al", "Al", "As", "As", "As", "As", "As", "As", "Al", "Al", "Al", "Al", "Al", "Al", "As", "As", "As", "As", "As", "As", "Al", "Al", "Al", "Al", "Al", "Al", "As", "As", "As", "As", "As", "As", "Al", "Al", "Al", "Al", "Al", "Al", "As", "As", "As", "As", "As", "As", "Al", "Al", "Al", "Al", "Al", "Al", "As", "As", "As", "As", "As", "As", "Al", "Al", "Al", "Al", "Al", "Al", "As", "As", "As", "As", "As", "As", "Mo", "Mo", "Mo", "Mo", "Mo", "Mo", "Mo", "Mo", "Mo", "Mo", "Mo", "Mo", "Mo", "Mo", "Mo", "Mo", "Mo", "Mo", "Ga", "Ga", "Ga", "Ga", "Ga", "Ga", "Mo", "Mo", "Mo", "Mo", "Mo", "Mo", "Mo", "Mo", "Mo", "Mo", "Mo", "Mo", "Mo", "Mo", "Mo", "Mo", "Mo", "Mo", "Ga", "Ga", "Ga", "Ga", "Ga", "Ga", "Mo", "Mo", "Mo", "Mo", "Mo", "Mo", "Mo", "Mo", "Mo", "Mo", "Mo", "Mo", "Mo", "Mo", "Mo", "Mo", "Mo", "Mo"], "cartesian_positions_angstrom": [[6.047, 10.082, -15.297], [1.981, 10.067, -15.296], [0.699, 6.056, -15.256], [7.33, 2.052, -15.255], [3.366, 2.05, -15.245], [4.663, 6.058, -15.242], [0.035, 8.574, -14.359], [7.99, 11.575, -14.358], [5.38, 0.564, -14.312], [5.287, 3.551, -14.297], [2.74, 4.557, -14.3], [2.646, 7.543, -14.307], [4.014, 10.071, -13.614], [0.001, 4.051, -13.55], [5.361, 8.075, -13.55], [2.668, 0.024, -13.551], [6.699, 6.081, -13.516], [1.332, 2.02, -13.515], [6.573, 10.438, -12.524], [1.45, 9.711, -12.525], [1.254, 6.477, -12.492], [6.774, 1.636, -12.494], [3.893, 2.373, -12.307], [4.127, 5.737, -12.3], [1.977, 4.051, -11.849], [6.052, 4.056, -11.839], [4.658, 11.978, -11.804], [0.602, 12.039, -11.787], [7.428, 8.112, -11.791], [3.379, 8.177, -11.792], [5.559, 2.042, -10.002], [2.476, 5.984, -9.994], [6.063, 10.155, -9.971], [1.978, 9.907, -9.968], [2.637, 2.091, -9.944], [5.378, 5.932, -9.918], [2.096, 12.038, -8.634], [5.942, 8.029, -8.632], [2.038, 4.009, -8.497], [5.976, 4.008, -8.487], [2.01, 7.944, -8.5], [6.016, 0.076, -8.5], [0.059, 0.041, -7.159], [7.972, 7.988, -7.153], [8.024, 4.014, -7.126], [4.007, 8.043, -7.079], [4.024, 12.026, -7.077], [4.007, 4.012, -7.025], [4.009, 1.987, -5.656], [4.017, 6.038, -5.659], [4.014, 10.034, -5.664], [8.04, 2.013, -5.696], [8.016, 6.014, -5.695], [8.028, 10.036, -5.745], [6.021, 10.034, -4.257], [6.021, 2.007, -4.257], [6.021, 6.021, -4.257], [2.007, 10.034, -4.257], [2.007, 2.007, -4.257], [2.007, 6.021, -4.257], [6.021, 0.0, -2.838], [6.021, 4.014, -2.838], [6.021, 8.028, -2.838], [2.007, 12.041, -2.838], [2.007, 4.014, -2.838], [2.007, 8.028, -2.838], [0.0, 8.028, -1.419], [0.0, 0.0, -1.419], [0.0, 4.014, -1.419], [4.014, 8.028, -1.419], [4.014, 0.0, -1.419], [4.014, 4.014, -1.419], [0.0, 10.034, 0.0], [0.0, 2.007, 0.0], [0.0, 6.021, 0.0], [4.014, 10.034, 0.0], [4.014, 2.007, 0.0], [4.014, 6.021, 0.0], [2.007, 6.021, 1.419], [2.007, 10.034, 1.419], [2.007, 2.007, 1.419], [6.021, 6.021, 1.419], [6.021, 10.034, 1.419], [6.021, 2.007, 1.419], [2.007, 8.028, 2.838], [2.007, 0.0, 2.838], [2.007, 4.014, 2.838], [6.021, 8.028, 2.838], [6.021, 0.0, 2.838], [6.021, 4.014, 2.838], [4.014, 4.014, 4.257], [4.014, 8.028, 4.257], [4.014, 0.0, 4.257], [8.028, 4.014, 4.257], [8.028, 8.028, 4.257], [8.028, 0.0, 4.257], [4.041, 6.027, 5.711], [4.04, 10.02, 5.691], [4.034, 2.014, 5.676], [7.999, 6.013, 5.709], [8.011, 10.026, 5.673], [8.001, 2.021, 5.691], [2.013, 2.046, 7.038], [2.002, 9.995, 7.041], [2.005, 6.022, 7.071], [6.038, 10.033, 7.127], [6.006, 2.011, 7.134], [6.022, 6.022, 7.191], [2.008, 12.042, 8.353], [1.976, 4.036, 8.507], [2.033, 8.004, 8.508], [6.026, 12.04, 8.575], [6.144, 8.051, 8.642], [5.9, 3.996, 8.651], [3.912, 11.991, 9.899], [0.11, 0.057, 9.91], [4.043, 8.178, 9.913], [8.001, 3.866, 9.924], [3.847, 3.889, 10.145], [0.162, 8.17, 10.149], [3.988, 6.055, 11.54], [0.093, 5.996, 11.542], [1.313, 10.081, 11.562], [2.77, 1.958, 11.561], [6.749, 1.989, 11.64], [5.369, 10.057, 11.652], [6.143, 7.592, 12.375], [5.97, 4.46, 12.379], [3.288, 8.488, 12.399], [0.794, 3.56, 12.399], [3.48, 11.639, 12.427], [0.597, 0.398, 12.431], [3.394, 4.004, 13.352], [0.695, 8.037, 13.362], [2.043, 6.02, 13.386], [4.734, 2.0, 13.434], [6.058, 12.04, 13.445], [7.382, 10.038, 13.444], [4.743, 6.537, 14.132], [7.369, 5.51, 14.133], [7.428, 2.526, 14.193], [4.683, 9.521, 14.198], [2.037, 1.513, 14.202], [2.047, 10.532, 14.206], [1.368, 4.024, 15.114], [6.703, 8.012, 15.114], [5.41, 4.032, 15.112], [2.72, 8.02, 15.118], [4.023, 12.029, 15.148], [0.063, 0.018, 15.152], [0.699, 6.519, 16.001], [3.389, 2.516, 16.006], [6.056, 10.529, 16.029], [0.695, 9.527, 16.009], [3.385, 5.523, 15.999], [6.055, 1.514, 16.028], [6.057, 6.019, 16.892], [0.714, 2.015, 16.912], [3.374, 10.024, 16.914], [7.397, 4.017, 16.914], [2.043, 12.04, 16.934], [4.715, 8.021, 16.916], [2.034, 7.522, 17.8], [4.721, 3.526, 17.811], [7.388, 11.542, 17.811], [7.392, 8.517, 17.814], [2.05, 4.521, 17.8], [4.724, 0.502, 17.811], [4.053, 6.022, 18.712], [6.733, 2.016, 18.712], [1.371, 10.028, 18.71], [0.034, 6.02, 18.714], [2.717, 2.015, 18.711], [5.382, 10.027, 18.715], [6.063, 4.518, 19.627], [0.714, 0.503, 19.616], [3.381, 8.514, 19.621], [6.05, 7.522, 19.628], [0.705, 3.527, 19.62], [3.372, 11.539, 19.616], [3.381, 4.017, 20.505], [6.058, 12.039, 20.482], [0.708, 8.021, 20.505], [4.722, 2.013, 20.507], [7.393, 10.025, 20.508], [2.044, 6.019, 20.518], [7.408, 5.526, 21.446], [2.043, 1.518, 21.402], [4.718, 9.523, 21.418], [4.707, 6.516, 21.447], [7.396, 2.517, 21.418], [2.043, 10.522, 21.404]]}, "structure_relaxed_in_r2scan": {"lattice_angstrom": [[8.028, 0.0, 0.0], [0.0, 12.041, 0.0], [-1.972, 1.975, 37.602]], "species": ["Ga", "Ga", "Ga", "Ga", "Ga", "Ga", "Mo", "Mo", "Mo", "Mo", "Mo", "Mo", "Mo", "Mo", "Mo", "Mo", "Mo", "Mo", "Mo", "Mo", "Mo", "Mo", "Mo", "Mo", "As", "As", "As", "As", "As", "As", "Al", "Al", "Al", "Al", "Al", "Al", "As", "As", "As", "As", "As", "As", "Al", "Al", "Al", "Al", "Al", "Al", "As", "As", "As", "As", "As", "As", "Al", "Al", "Al", "Al", "Al", "Al", "As", "As", "As", "As", "As", "As", "Al", "Al", "Al", "Al", "Al", "Al", "As", "As", "As", "As", "As", "As", "Al", "Al", "Al", "Al", "Al", "Al", "As", "As", "As", "As", "As", "As", "Al", "Al", "Al", "Al", "Al", "Al", "As", "As", "As", "As", "As", "As", "Al", "Al", "Al", "Al", "Al", "Al", "As", "As", "As", "As", "As", "As", "Al", "Al", "Al", "Al", "Al", "Al", "As", "As", "As", "As", "As", "As", "Mo", "Mo", "Mo", "Mo", "Mo", "Mo", "Mo", "Mo", "Mo", "Mo", "Mo", "Mo", "Mo", "Mo", "Mo", "Mo", "Mo", "Mo", "Ga", "Ga", "Ga", "Ga", "Ga", "Ga", "Mo", "Mo", "Mo", "Mo", "Mo", "Mo", "Mo", "Mo", "Mo", "Mo", "Mo", "Mo", "Mo", "Mo", "Mo", "Mo", "Mo", "Mo", "Ga", "Ga", "Ga", "Ga", "Ga", "Ga", "Mo", "Mo", "Mo", "Mo", "Mo", "Mo", "Mo", "Mo", "Mo", "Mo", "Mo", "Mo", "Mo", "Mo", "Mo", "Mo", "Mo", "Mo"], "cartesian_positions_angstrom": [[6.045, 10.08, -15.314], [1.982, 10.057, -15.315], [0.704, 6.061, -15.279], [7.325, 2.033, -15.281], [3.369, 2.057, -15.27], [4.66, 6.037, -15.271], [0.044, 8.579, -14.348], [7.984, 11.559, -14.348], [5.379, 0.552, -14.292], [5.297, 3.546, -14.283], [2.734, 4.547, -14.284], [2.65, 7.544, -14.289], [4.013, 10.067, -13.6], [-0.0, 4.046, -13.564], [5.361, 8.063, -13.561], [2.667, 0.03, -13.562], [6.709, 6.079, -13.541], [1.319, 2.014, -13.539], [6.548, 10.414, -12.504], [1.476, 9.714, -12.507], [1.285, 6.438, -12.487], [6.746, 1.656, -12.486], [3.877, 2.378, -12.344], [4.148, 5.71, -12.354], [1.977, 4.022, -11.859], [6.055, 4.072, -11.854], [4.654, 11.991, -11.802], [0.578, 12.04, -11.832], [7.45, 8.089, -11.833], [3.38, 8.146, -11.79], [5.636, 2.01, -10.026], [2.401, 6.042, -10.023], [6.182, 10.143, -9.931], [1.848, 9.934, -9.93], [2.746, 2.14, -9.89], [5.278, 5.896, -9.882], [2.079, 12.07, -8.633], [5.954, 8.008, -8.634], [2.046, 4.053, -8.493], [5.973, 3.984, -8.484], [2.017, 7.981, -8.466], [6.009, 0.06, -8.473], [0.054, 0.046, -7.145], [7.974, 7.987, -7.14], [8.026, 4.016, -7.13], [4.02, 8.057, -7.077], [4.011, 12.017, -7.077], [4.008, 4.015, -7.022], [4.007, 1.985, -5.653], [4.02, 6.046, -5.654], [4.014, 10.036, -5.649], [8.039, 2.019, -5.686], [8.016, 6.011, -5.684], [8.028, 10.037, -5.732], [6.021, 10.034, -4.257], [6.021, 2.007, -4.257], [6.021, 6.021, -4.257], [2.007, 10.034, -4.257], [2.007, 2.007, -4.257], [2.007, 6.021, -4.257], [6.021, 0.0, -2.838], [6.021, 4.014, -2.838], [6.021, 8.028, -2.838], [2.007, 12.041, -2.838], [2.007, 4.014, -2.838], [2.007, 8.028, -2.838], [0.0, 8.028, -1.419], [0.0, 0.0, -1.419], [0.0, 4.014, -1.419], [4.014, 8.028, -1.419], [4.014, 0.0, -1.419], [4.014, 4.014, -1.419], [0.0, 10.034, 0.0], [0.0, 2.007, 0.0], [0.0, 6.021, 0.0], [4.014, 10.034, 0.0], [4.014, 2.007, 0.0], [4.014, 6.021, 0.0], [2.007, 6.021, 1.419], [2.007, 10.034, 1.419], [2.007, 2.007, 1.419], [6.021, 6.021, 1.419], [6.021, 10.034, 1.419], [6.021, 2.007, 1.419], [2.007, 8.028, 2.838], [2.007, 0.0, 2.838], [2.007, 4.014, 2.838], [6.021, 8.028, 2.838], [6.021, 0.0, 2.838], [6.021, 4.014, 2.838], [4.014, 4.014, 4.257], [4.014, 8.028, 4.257], [4.014, 0.0, 4.257], [8.028, 4.014, 4.257], [8.028, 8.028, 4.257], [8.028, 0.0, 4.257], [4.036, 6.028, 5.69], [4.031, 10.022, 5.677], [4.041, 2.011, 5.669], [8.001, 6.012, 5.689], [8.003, 10.031, 5.667], [8.01, 2.02, 5.677], [2.018, 2.053, 7.039], [1.996, 9.989, 7.041], [2.004, 6.022, 7.066], [6.022, 10.023, 7.128], [6.021, 2.02, 7.133], [6.019, 6.021, 7.172], [2.004, 12.043, 8.355], [2.017, 4.038, 8.5], [1.989, 8.004, 8.5], [6.024, 12.042, 8.562], [6.102, 8.044, 8.621], [5.938, 3.999, 8.633], [3.914, 12.065, 9.891], [0.101, -0.018, 9.902], [4.001, 8.13, 9.911], [8.04, 3.912, 9.924], [3.892, 3.898, 10.151], [0.113, 8.162, 10.155], [3.998, 6.045, 11.512], [0.087, 6.005, 11.516], [1.319, 10.054, 11.534], [2.754, 1.985, 11.53], [6.732, 1.999, 11.634], [5.378, 10.039, 11.646], [6.148, 7.593, 12.426], [5.972, 4.458, 12.431], [3.314, 8.459, 12.413], [0.762, 3.584, 12.415], [3.5, 11.644, 12.419], [0.578, 0.395, 12.421], [3.38, 3.993, 13.347], [0.704, 8.055, 13.36], [2.042, 6.023, 13.383], [4.736, 2.01, 13.451], [6.056, 12.044, 13.432], [7.378, 10.036, 13.46], [4.717, 6.539, 14.132], [7.394, 5.506, 14.135], [7.42, 2.517, 14.192], [4.691, 9.528, 14.196], [2.038, 1.52, 14.176], [2.049, 10.526, 14.179], [1.373, 4.013, 15.135], [6.708, 7.998, 15.125], [5.401, 4.045, 15.122], [2.714, 8.032, 15.139], [4.016, 12.021, 15.152], [0.07, 0.025, 15.152], [0.709, 6.515, 16.033], [3.385, 2.513, 16.038], [6.062, 10.536, 16.04], [0.699, 9.532, 16.04], [3.377, 5.531, 16.032], [6.05, 1.51, 16.038], [6.055, 6.022, 16.899], [0.707, 2.012, 16.928], [3.376, 10.035, 16.931], [7.395, 4.017, 16.893], [2.042, 12.043, 16.924], [4.718, 8.028, 16.896], [2.037, 7.528, 17.808], [4.719, 3.519, 17.809], [7.394, 11.538, 17.808], [7.393, 8.525, 17.81], [2.048, 4.516, 17.807], [4.719, 0.507, 17.807], [4.058, 6.025, 18.715], [6.732, 2.016, 18.721], [1.376, 10.032, 18.731], [0.027, 6.019, 18.715], [2.708, 2.013, 18.728], [5.381, 10.029, 18.721], [6.056, 4.516, 19.661], [0.704, 0.505, 19.648], [3.387, 8.514, 19.656], [6.057, 7.529, 19.661], [0.698, 3.53, 19.655], [3.38, 11.541, 19.649], [3.379, 4.02, 20.535], [6.055, 12.044, 20.514], [0.703, 8.024, 20.536], [4.719, 2.013, 20.518], [7.392, 10.032, 20.519], [2.042, 6.022, 20.515], [7.401, 5.53, 21.424], [2.032, 1.519, 21.413], [4.714, 9.529, 21.417], [4.71, 6.514, 21.424], [7.398, 2.516, 21.417], [2.053, 10.526, 21.414]]}}], "notes_on_the_results": {"notes": ["in cell 1 the two interfaces together are rich in the semiconductor's anions, as the search could choose among a face's endings and add atoms; a real contact with fewer to draw on could have another barrier", "the search could add or remove atoms at the chemical potentials given, as if from a reservoir, and the interface energy includes what that gained; had the two crystals been their only source, with pure elements left over, the same cells would give 2.05 J/m², or less if those elements reacted in turn"]}, "run_times": ["structure search with the learned potential PET-MAD (192 atoms): 988 s on 16 vCPUs (AMD EPYC).", "r²SCAN relaxation in our DFT code (192 atoms): 447 s on 16 vCPUs (Intel Xeon).", "r²SCAN single point in our DFT code (192 atoms): 244 s on 60 vCPUs (AMD EPYC)."]}